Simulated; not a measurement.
{"property": "migration barrier of a dopant or an impurity", "host": "CoSi2", "host_structure": "fluorite-type", "guest": "Ta", "defect": "Ta on a site of Co, paired with a vacancy of Co", "definition": "The highest point of the lowest path that was found on which the guest can travel without end in at least one direction, counted from the defect's lowest form (a form is a relaxed local minimum). As for diffusion in equilibrium, the path needn't pass through that form, though a guest that starts there has to get out of it first. Only paths on which the vacancy stays within 5.2 Å of the guest's site count, so the path has any way that the vacancy needs round the guest as well as their exchange. At most one host atom may be on a site of another element, and it has to stay near the guest. It leaves out the energy to form the vacancy.", "method": "Plane-wave PAW DFT in our DFT code, on the host's r²SCAN lattice, with the supercell fixed and all atoms free. Forms were relaxed from many starts and joined by climbing-image elastic bands, in r²SCAN at 420 eV, in 96 sites with 2×2×2 k-points. In all it took 68 relaxations and 81 bands in r²SCAN. r²SCAN's barrier is from single points on the deciding structures, at 520 eV with 5×5×5 k-points. It has no spin polarisation. There is no zero-point, thermal, spin–orbit or added dispersion term.", "known_errors": "r²SCAN missed 10 measured activation energies of solutes in Cu and Al by 0.23 eV on average (at worst 0.56 too low). No other host was checked. The search can miss a lower form or path. A second one, with other random starts and twice the effort, moved 3 of 97 barriers by over 0.1 eV. VASP, on the same structures, came within 0.02 eV of 18 r²SCAN barriers of closed-shell defects in hosts with a gap, on average, and 0.11 at worst.", "migration_barrier_eV": {"r2SCAN": 2.75}, "r2SCAN_barrier_is_for_travel": "in all three dimensions", "highest_hop_in_which_the_guest_moves": {"top_over_the_lowest_form_eV": {"r2SCAN": 2.26}, "top_over_its_own_lower_end_in_r2SCAN_as_relaxed_eV": 1.88}, "directions": {"about": "These are r²SCAN's as relaxed, and those by extent count from form A. Directions and planes are in the conventional cell, and stand for their equivalents, which together may span more dimensions than one path does. All but the lowest had a lighter search, and so are upper bounds.", "r2SCAN_barriers_by_extent_of_travel_eV": {"in all three dimensions": 2.83}}, "path": {"about": "Structures and energies here are r²SCAN's as relaxed, before the final single points, and energies count from form A. A letter stands for all of a form's copies by symmetry, and a hop may be taken either way. Up to five of the lowest forms are listed, with those on the path. Other atoms than those named may lie well off their sites.", "forms": {"A": {"r2SCAN_energy_eV": 0.0, "is": "Ta between the sites, which leaves two sites empty, 3.8 Å apart. Nearest to the guest are 8 Si at 2.48 to 2.67 Å and 5 Co at 2.59 to 2.68 Å."}, "B": {"r2SCAN_energy_eV": 0.16, "is": "Ta 0.5 Å from a site of Si, with a site of Co empty 2.3 Å from its own, and a host atom on another element's site. Nearest to the guest are 2 Co at 2.46 Å, 4 Si at 2.55 to 2.59 Å and 3 Si at 2.88 to 3.01 Å."}, "C": {"r2SCAN_energy_eV": 0.47, "is": "Ta between the sites, which leaves two sites empty, 3.8 Å apart. Nearest to the guest are 8 Si at 2.45 to 2.51 Å and at least 4 Co at 2.63 to 2.64 Å."}, "D": {"r2SCAN_energy_eV": 0.56, "is": "Ta 0.8 Å from a site of Co, with a site of Co empty 3.8 Å from its own. Nearest to the guest are 4 Si at 2.41 to 2.48 Å and 4 Si at 2.68 to 2.83 Å."}, "E": {"r2SCAN_energy_eV": 0.79, "is": "Ta 0.6 Å from a site of Co, with a site of Co empty 3.8 Å from its own. Nearest to the guest are 6 Si at 2.49 to 2.54 Å and 2 Si at 2.76 Å."}, "F": {"r2SCAN_energy_eV": 2.08, "is": "Ta between the sites, which leaves two sites empty, 3.8 Å apart. Nearest to the guest are 8 Si at 2.42 to 2.64 Å and at least 4 Co at 2.64 to 2.78 Å."}}, "hops": [{"hop": 1, "between": ["F", "A"], "largest_moves": "Co by 2.4 Å", "r2SCAN_energies_along_it_eV": [2.08, 2.14, 2.51, 2.83, 2.44, 1.36, 0.29, 0.0], "is_the_highest": true}, {"hop": 2, "between": ["D", "A"], "largest_moves": "Ta by 1.8 Å", "r2SCAN_energies_along_it_eV": [0.56, 0.88, 1.28, 0.83, 0.27, 0.0]}, {"hop": 3, "between": ["E", "D"], "largest_moves": "Ta by 0.9 Å and Si by 0.9 Å", "r2SCAN_energies_along_it_eV": [0.79, 0.85, 1.0, 0.9, 0.56]}, {"hop": 4, "between": ["E", "C"], "largest_moves": "Ta by 2.3 Å", "r2SCAN_energies_along_it_eV": [0.79, 0.82, 0.97, 1.08, 1.69, 2.35, 1.51, 0.85, 0.47]}], "a_sequence_of_hops_that_repeats": [1, 1, 2, 3, 4, 4, 3, 2], "at_the_highest_saddle": "Nearest to the guest are 8 Si at 2.45 to 2.63 Å and 5 Co at 2.64 to 2.81 Å."}, "r2SCAN_as_relaxed_by_sites_in_the_supercell_eV": {"96": 2.83}, "structures": {"about": "The cells are the host's r²SCAN ones. The atoms are those within 4.5 Å of the guest, in Å from it, as r²SCAN relaxed them. The saddle needn't lie beside the lowest form.", "space_group": "Fm-3m (225)", "conventional_cell_ang": [[5.315, 0.0, 0.0], [0.0, 5.315, 0.0], [0.0, 0.0, 5.315]], "supercell_ang": [[0.0, -10.63, 0.0], [-10.63, 0.0, 0.0], [0.0, 0.0, -10.63]], "lowest_form": ["Ta 0.00 0.00 0.00", "Si -1.40 -1.39 1.50", "Si 1.50 -1.39 -1.40", "Si -1.42 1.50 -1.41", "Si 1.49 -1.35 1.49", "Si 1.48 1.48 -1.41", "Si -1.41 1.48 1.48", "Si 1.47 1.48 1.47", "Co 0.01 -0.01 -2.59", "Co -2.59 -0.01 0.01", "Co 0.03 2.66 0.03", "Si -1.55 -1.52 -1.55", "Co 2.67 0.04 0.03", "Co 0.04 0.05 2.68", "Si -1.27 -3.86 -1.27", "Si 1.39 -3.95 -1.27", "Si -1.28 -3.95 1.39", "Si -1.30 -1.27 -3.98", "Si -3.98 -1.27 -1.30", "Si -1.29 1.39 -3.97", "Si -3.97 1.39 -1.29", "Si 1.38 -1.28 -3.98", "Si -3.98 -1.28 1.38", "Si 1.36 1.37 -3.96", "Si -3.96 1.37 1.36", "Si 1.37 -3.96 1.37", "Si -1.29 -1.27 4.04", "Si 4.04 -1.27 -1.29", "Si -1.29 4.05 -1.29", "Si 1.35 4.05 -1.30", "Si -1.30 4.05 1.36", "Si 4.06 -1.28 1.36", "Si 1.36 -1.28 4.06", "Si 4.05 1.38 -1.30", "Si 1.37 4.03 1.37", "Si -1.30 1.38 4.05", "Si 4.04 1.38 1.37", "Si 1.37 1.38 4.04"], "highest_saddle": ["Ta 0.00 0.00 0.00", "Si -1.22 1.56 -1.45", "Si -0.86 -1.55 1.69", "Si -1.19 1.52 1.55", "Si 1.58 -1.34 -1.41", "Si 1.60 -1.28 1.51", "Si 1.58 1.49 -1.38", "Si 1.57 1.49 1.47", "Si -1.26 -1.58 -1.68", "Co 0.14 0.05 -2.64", "Co 0.17 2.70 0.04", "Co 2.76 0.04 0.04", "Co 0.21 0.11 2.76", "Co -2.43 -1.40 0.17", "Si -1.12 -3.91 -1.31", "Si -3.84 1.45 -1.31", "Si -3.84 -1.27 -1.49", "Si -3.85 1.41 1.41", "Si -1.15 -1.23 -4.02", "Si 1.51 -3.91 -1.28", "Si -1.13 -4.00 1.40", "Si -1.16 1.43 -3.98", "Si -1.16 -1.23 4.08", "Si -1.13 4.07 -1.30", "Si 1.48 -3.93 1.40", "Si 1.52 -1.25 -3.97", "Si -1.16 4.06 1.38", "Si 1.50 1.41 -3.95", "Co -2.48 -2.59 2.64", "Si -1.16 1.43 4.08", "Si -4.00 -1.24 1.59"]}, "warnings_in_any_run_including_those_set_aside": {"cutoff_below_recommended": "The cutoff of 420 eV is below the recommended 500 eV.", "neb_electronic_states": "The barrier may be based on energies from two different electronic states.", "neb_end_point": "The first end point is at least 0.157 eV higher than another geometry on the same side of the energy maximum, so the barrier from this end point is underestimated."}, "run_times": ["a stretch of the search, which is many r²SCAN relaxations and elastic bands, in our DFT code, 6 runs (95 atoms): 1,487 to 6,771 s each on 16 vCPUs (AMD EPYC).", "r²SCAN single point, at the higher cutoff and on the finer mesh, in our DFT code, 5 runs (95 atoms): 263 to 301 s each on 16 vCPUs (AMD EPYC)."]}